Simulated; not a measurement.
{"formula": "BaIr2Zn2", "space_group": "I4/mmm", "property": "Mössbauer parameters", "of": {"nucleus": "193Ir"}, "method": {"name": "r²SCAN", "program": "dft", "known_error": "These runs use's own PAW data, which differ from the ground state's."}, "notes": ["Spin–orbit coupling is left out, which can move the gradients at and beside Ir. In our tests it moved some heavy elements' by next to nothing, and Bi's in Bi₂Se₃ by over half."], "values": {"sites": {"Ir": {"isomer_shift_mm_per_s": 1.71, "quadrupole_splitting_mm_per_s": 1.32, "Vzz_1e21_V_per_m2": 8.58, "asymmetry": 0, "Vzz_axis": "along c (towards a neighbouring Ir)"}}}, "structure": {"cell": {"a": 4.43, "c": 10.244}, "sites": [["Ba", "2a", 0, 0, 0], ["Ir", "4e", 0, 0, 0.3815], ["Zn", "4d", 0, 0.5, 0.25]], "relaxed_in": "r²SCAN", "starting_structure": "a calculated one from the Open Quantum Materials Database"}, "ground_state": {"method": "r²SCAN", "program": "dft", "energy_above_hull_meV_per_atom": 98, "magnetic_order": "none"}, "notes_on_the_results": {"notes": ["The parameters are for atoms at rest. Velocities are for the γ ray of 73 keV. The splitting has the sign of eQVzz, for the ground level's tabulated quadrupole moment Q of +751 mb (Stone, IAEA, INDC(NDS)-0833, 2021).", "By Löwdin's projections in the DFT code, Ir's d orbitals hold 8.32 electrons, and dxy + dx²−y² − (dxz + dyz)/2 − dz² is +0.36, with z along the axis of Vzz. These counts move charge from anions to cations, so they compare only between sites with like neighbours, and to about 0.03 electron. A positive imbalance makes Vzz more positive, but uneven p orbitals, which aren't counted, often outweigh it.", "The isomer shift is against Ir metal, from the density at the nucleus by a straight line that is fitted to the measured shifts of 7 sites. So few sites make the known error itself unsure, and five of them are complex ions, which we calculated in salts of our own choice."]}, "run_times": {"this_property": ["r²SCAN single point with electric field gradients (5 atoms, 4,000 k-points): 20 s on 4 vCPUs (Intel Xeon).", "r²SCAN single point with electric field gradients on a coarser k-mesh as a check (5 atoms, 2,025 k-points): 30 s on 4 vCPUs (Intel Xeon).", "r²SCAN single point (5 atoms, 864 k-points): 21 s on 4 vCPUs (Intel Xeon).", "Together these used 4.7 vCPU-minutes."]}}